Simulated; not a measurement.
{"formula": "SiC", "space_group": "F-43m", "property": "a first look at the mean thermal expansion and, from orthorhombic up, each axis's", "method": {"name": "quasi-harmonic phonons in a learned potential, starting from the crystal as relaxed in r²SCAN", "program": "the learned potential PET-OMAD", "settings": {"potential": "PET-OMAD"}, "run_in": "PET-OMAD", "by_quantity": ["bulk modulus: PET-OMAD, Reuss's bound at 300 K, on a structure that the potential relaxed and DFT didn't", "Grüneisen parameter, linear thermal expansion: PET-OMAD, quasi-harmonic to first order, on a structure that the potential relaxed and DFT didn't, at 300 K", "heat capacity: PET-OMAD, quasi-harmonic to first order, at constant pressure, on a structure that the potential relaxed and DFT didn't, at 300 K", "mean linear thermal expansion: PET-OMAD, quasi-harmonic to first order, on a structure that the potential relaxed and DFT didn't"], "in_general": "The potential, not DFT, relaxes the crystal, whose phonons are calculated with it pulled and pushed. Grüneisen's relation gives the expansion, at the volume of 0 K. A potential's phonons can change erratically with strain. Which axis expands most is often wrong. The potential gives the forces and stresses. Our own scripts relax the crystal and take its compliance and force constants by finite differences, phonopy interpolates those, and the scripts sum over the modes.", "caveats": ["This first-order formula was chosen here over the full quasi-harmonic one because it matched measured expansions better, and this crystal may have been among those compared."]}, "structure": {"cell": {"a": 4.356}, "sites": [["Si", "4a", 0, 0, 0], ["C", "4c", 0.25, 0.25, 0.25]], "relaxed_in": "r²SCAN", "starting_structure": "a measured one from the Crystallography Open Database"}, "values": {"mean_linear_thermal_expansion_at_300_K_by_a_learned_potential_in_10⁻⁶/K": 2.5, "mean_linear_thermal_expansion_from_300_to_1000_K_by_a_learned_potential_in_10⁻⁶/K": 4.4, "mean_Grüneisen_parameter_at_300_K_by_a_learned_potential": 0.71, "thermal_pressure_coefficient_at_300_K_by_a_learned_potential_in_MPa/K": 1.56, "Reuss_bulk_modulus_at_300_K_by_a_learned_potential_in_GPa": "207.1 (and 213.4 at 0 K without vibrations)", "heat_capacity_at_constant_pressure_at_300_K_by_a_learned_potential_in_J/(K·mol_of_atoms)": 13.8, "thermal_expansion_along_a_at_300_K_by_a_learned_potential_in_10⁻⁶/K": 2.5, "thermal_expansion_along_b_at_300_K_by_a_learned_potential_in_10⁻⁶/K": 2.5, "thermal_expansion_along_c_at_300_K_by_a_learned_potential_in_10⁻⁶/K": 2.5}, "notes_on_the_results": {"notes": ["Thermal expansion, quasi-harmonic to first order, in the learned potential PET-OMAD, which learned PBEsol. The potential itself relaxed the crystal, to 10.33 Å³ per atom, and every value here is for that structure, which DFT didn't relax. The phonons are on a dense mesh, with the crystal pulled and pushed a little. It leaves out electrons, spins, defects, melting and other changes of phase, and any anharmonicity beyond the modes' shift with strain.", "At 300 K the mean linear coefficient is 2.5 × 10⁻⁶/K. The mean coefficient is 0.2 at 100 K, 1.2 at 200 K, 3.5 at 400 K, 4.1 at 500 K, 4.8 at 700 K, 5.2 at 1000 K and 5.4 at 1300 K, and averages 4.4 from 300 to 1000 K. The modes and the stiffness are kept as at 0 K, so a real crystal's coefficient usually rises further when hot.", "At 300 K the coefficient is the mean Grüneisen parameter, 0.71, times the heat capacity, 2.20 J/(K cm³), over three times the bulk modulus, 207.6 GPa by Reuss's bound, all at the volume that zero-point motion gives at 0 K. The first two multiply to the thermal pressure coefficient, by which the pressure rises at fixed volume: 1.56 MPa/K.", "The lowest third of the modes, at 308 cm⁻¹ on average and with 79% of their kinetic energy on Si, have a Grüneisen parameter of 0.28, and add 0.5 × 10⁻⁶/K to the mean coefficient. For the middle third (627 cm⁻¹, 53% on Si) those are 1.06 and 1.1, and for the highest (806 cm⁻¹, 83% on C) 1.25 and 0.9.", "Zero-point motion changes the static crystal's volume by +0.84%, and warming to 300 K by a further +0.08%. That takes the bulk modulus from the static crystal's 213.4 GPa to 207.1. The heat capacity at 300 K is 13.8 J/(K·mol of atoms) at constant volume, and 13.8 at constant pressure."]}, "run_times": {"this_calculation": ["The learned potential PET-OMAD, relaxation (2 atoms): 12 s on 4 vCPUs (AMD EPYC).", "The learned potential PET-OMAD, relaxation, and quasi-harmonic phonons in supercells (2-atom unit cell): 32 s on 4 vCPUs (AMD EPYC).", "Together these used 2.9 vCPU-minutes."]}}